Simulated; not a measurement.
{"formula": "KNbO3", "space_group": "Pm-3m", "property": "the elastic constants, and the bulk, shear and Young's moduli", "method": {"name": "small strains, starting from the crystal as relaxed in r²SCAN+D4", "program": "our DFT code", "run_in": "r²SCAN+D4", "as_run": ["Our DFT code strained the relaxed crystal, in r²SCAN+D4."], "in_general": "The cell is strained slightly along each independent direction, its atoms are relaxed, and the elastic constants are read from the stresses, in the ground state's own method and magnetic order. The moduli are Hill's means for a dense polycrystal at 0 K. They say how a perfect crystal gives at first, and nothing of when it yields or breaks. Our DFT code, VASP or ABINIT gives the forces and stresses, and our own scripts fit the constants to them. Outside our DFT code they also relax the atoms, and they correct VASP's stress for its cutoff."}, "notes": ["Our DFT code strained the relaxed crystal, in r²SCAN+D4."], "values": {"bulk_modulus_in_GPa": 197, "shear_modulus_in_GPa": 127, "Young's_modulus_in_GPa": 313}, "structure": {"cell": {"a": 3.99}, "sites": [["K", "1a", 0, 0, 0], ["Nb", "1b", 0.5, 0.5, 0.5], ["O", "3c", 0, 0.5, 0.5]], "relaxed_in": "r²SCAN+D4", "starting_structure": "a calculated one from the Materials Project"}, "notes_on_the_results": {"notes": ["Elastic constants in GPa (atoms relaxed under strains of about 1%): C₁₁ = 431, C₁₂ = 80.8, C₄₄ = 102.", "A polycrystal, by Hill's mean: bulk modulus 197 GPa, shear modulus 127 GPa, Young's modulus 313 GPa, Poisson's ratio 0.24.", "A scan of these strained cells with the program dftd4 found no sharp step in D4."]}, "run_times": {"this_calculation": ["Our DFT code, r²SCAN+D4 relaxation in a fixed cell for the elastic constants, 3 runs (5 atoms, 250 k-points, 1 step): 4 to 6 s each on 4 vCPUs, summing to 16 s.", "dftd4, D4 dispersion coefficients under strain (5 atoms): 2 s on 4 vCPUs (AMD EPYC).", "Together these used 72 vCPU-seconds."]}}